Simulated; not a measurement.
{"formula": "KPb2Cl5", "space_group": "P2_1/c", "property": "the elastic constants, and the bulk, shear and Young's moduli", "method": {"name": "small strains, starting from the crystal as relaxed in PBE", "program": "our DFT code", "run_in": "PBE", "as_run": ["Our DFT code strained the relaxed crystal, in PBE."], "by_quantity": ["bulk modulus: PBE, Hill's mean"], "in_general": "The cell is strained slightly along each independent direction, its atoms are relaxed, and the elastic constants are read from the stresses, in the ground state's own method and magnetic order. The moduli are Hill's means for a dense polycrystal at 0 K. They say how a perfect crystal gives at first, and nothing of when it yields or breaks. Our DFT code, VASP or ABINIT gives the forces and stresses, and our own scripts fit the constants to them. Outside our DFT code they also relax the atoms, and they correct VASP's stress for its cutoff."}, "notes": ["Our DFT code strained the relaxed crystal, in PBE."], "values": {"bulk_modulus_in_GPa": 16, "shear_modulus_in_GPa": 9, "Young's_modulus_in_GPa": 23}, "structure": {"cell": {"a": 8.956, "b": 8.219, "c": 12.744, "beta": 90.36}, "sites": [["K", "4e", 0.013, 0.0474, 0.327], ["Pb", "4e", 0.2431, 0.5643, 0.4958], ["Pb", "4e", 0.5156, -0.0141, 0.3254], ["Cl", "4e", 0.0398, 0.178, 0.0784], ["Cl", "4e", 0.2645, 0.6876, 0.716], ["Cl", "4e", 0.2581, 0.1454, 0.81], ["Cl", "4e", 0.2822, 0.5442, 0.9964], ["Cl", "4e", 0.4595, 0.1595, 0.1036]], "relaxed_in": "PBE", "starting_structure": "a measured one from the Crystallography Open Database"}, "notes_on_the_results": {"notes": ["Elastic constants in GPa (atoms relaxed under strains of about 1%, x along a and y in the plane of a and b): C₁₁ = 33.4, C₁₂ = 9.3, C₁₃ = 15.1, C₂₂ = 17.5, C₂₃ = 11.0, C₃₃ = 35.0, C₄₄ = 10.2, C₅₅ = 9.2, C₆₆ = 10.6, C₁₅ = 3.1, C₂₅ = 1.9, C₃₅ = 1.2, C₄₆ = 0.2.", "A polycrystal, by Hill's mean: bulk modulus 16.0 GPa, shear modulus 9.1 GPa, Young's modulus 22.8 GPa, Poisson's ratio 0.26."]}, "run_times": {"this_calculation": ["Our DFT code, PBE relaxation in a fixed cell for the elastic constants, 9 runs (32 atoms, 24 k-points): from 28 s (5 steps) to 1.9 min (8 steps) on 16 vCPUs, summing to 8.4 min."]}}